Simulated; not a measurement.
{"formula": "RbK2AmV2O8", "space_group": "P-3m1", "property": "Bader charges", "method": {"name": "r²SCAN, with Bader's analysis of the density", "program": "our DFT code", "known_error": "In our tests on over 100 crystals, our DFT code's and VASP's mean charges of an element differed by 0.01 e in the median, and by about 0.3 e at most, in perchlorates, where our DFT code's match a calculation with all the electrons."}, "notes": ["Sites are numbered by element in the order of the structure's list, and are given only where an element's atoms differ by 0.05 e or more.", "A Bader charge is not an oxidation state: in a salt it's usually smaller, and in an alloy it also counts how the atoms share the space.", "Our own script averages the atoms' charges, and gives any maximum of the density on a bond between two like atoms of a non-metal or metalloid to those atoms.", "The values leave out spin–orbit coupling.", "The remaining notes are on the crystal's structure and ground state.", "Nearly all the compounds of Am from which the hull is built are copies of like elements' compounds, so a missing competing phase is likelier than usual.", "A partly filled 5f shell has several states in r²SCAN, and a calculation can end in one that is up to 0.1 eV per atom above the lowest, with another gap and another ranking of the magnetic orders. In our tests against measurement, r²SCAN bound trivalent americium too weakly, by about 0.8 eV for each Am atom, and tetravalent by 0.4. So it can make americium divalent where it really isn't.", "The ground state's moments on americium are the spins alone, without the orbital moments that spin–orbit coupling brings. In trivalent americium, the usual kind, the orbital moment cancels the spin, so americium may really have no moment.", "r²SCAN puts the filled 5f levels of americium too high and the empty ones too low, so the real gap may be much wider than r²SCAN's, as it was by 1.5 to 2 eV in our tests of three dioxides.", "The ground state's two gaps alone don't show whether spin–orbit coupling has inverted the bands.", "With spin–orbit coupling a gap in r²SCAN is usually too narrow, unless the bands are inverted, so it needn't be nearer the real one than the gap without.", "r²SCAN can choose the wrong magnetic order, or give one to a crystal that really has none."], "caution": "The crystal's structure or ground state is in some doubt; see the notes after the results.", "structure": {"cell": {"a": 6.045, "c": 7.653}, "sites": [["Rb", "1a", 0, 0, 0], ["K", "2d", "1/3", "2/3", 0.312], ["Am", "1b", 0, 0, 0.5], ["V", "2d", "1/3", "2/3", 0.7595], ["O", "2d", "1/3", "2/3", 0.975], ["O", "6i", 0.1783, 0.8217, 0.6787]], "relaxed_in": "r²SCAN", "starting_structure": "a guess, made by putting other elements into another crystal's structure, with its cell estimated from like compounds, by learned potentials and a fit to DFT's volumes"}, "values": {"mean_charges_e": {"Rb": 0.89, "K": 0.86, "Am": 2.17, "V": 2.23, "O": -1.16}, "charges_of_unlike_sites_e": {"O1": -1.03, "O2": -1.2}, "mean_basin_volumes_Å3": {"Rb": 27.0, "K": 19.5, "Am": 17.6, "V": 7.6, "O": 17.9}}, "ground_state": {"method": "r²SCAN", "program": "our DFT code", "energy_above_hull_meV_per_atom": 11, "magnetic_order": "ferromagnetic", "kind_of_order_is_decided_in_this_method": false}, "notes_on_the_results": {"notes": ["The remaining notes are on the crystal's structure and ground state.", "The magnetic order is undecided, since the lowest states are too close to rank with confidence."]}, "run_times": {"this_property": ["Our DFT code, r²SCAN single point with Bader charges (14 atoms, 144 k-points, spin-polarised): 76 s on 4 vCPUs (Intel Xeon)."]}}